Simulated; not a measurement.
{"material": "amorphous Fe₇₁B₂₃C₆", "nominal_atomic_percent": {"B": 23.0, "C": 6.0, "Fe": 71.0}, "how_its_cells_were_made": "The learned potential PET-OMat-S 1.0 cooled 4 melts of about 100 atoms (starting temperature 2300 to 2500 K) at 63 to 68 K/ps, with its pressure corrected to DFT's, to 45% of their starting temperature, and then to 300 K in a few ps. VASP, in r²SCAN at one k-point, with collinear spin from a ferromagnetic start, then relaxed each glass's atoms and volume at 0 K. So fast a quench leaves more disorder than a real glass has, and the composition may really crystallise or unmix.", "cell": "Number 2 of 4. One cell's values scatter about the glass's.", "atoms_in_the_cell": {"B": 24, "C": 6, "Fe": 73}, "structure": {"method": "A learned potential's quench, relaxed in r²SCAN by VASP.", "cubic_cell_side_angstrom": 10.055, "positions_angstrom": {"B": [[10.01, 9.17, 9.68], [7.16, 8.86, 6.36], [5.98, 3.82, 5.28], [1.6, 5.61, 4.69], [5.64, 2.28, 4.59], [9.01, 9.72, 2.4], [7.36, 2.82, 0.09], [9.33, 3.86, 5.88], [6.46, 8.86, 9.33], [3.81, 3.62, 1.91], [1.13, 10.05, 5.81], [6.61, 5.5, 8.44], [8.97, 5.38, 3.22], [0.03, 0.74, 7.14], [4.76, 10.0, 3.47], [2.19, 0.64, 2.6], [7.66, 2.5, 8.34], [2.49, 5.21, 8.44], [7.84, 7.56, 1.68], [9.83, 4.2, 2.08], [4.14, 1.06, 6.52], [6.14, 9.94, 0.88], [0.12, 7.28, 7.04], [2.99, 6.57, 4.16]], "C": [[4.18, 7.91, 7.74], [0.08, 3.95, 9.03], [3.15, 0.17, 9.5], [2.65, 4.76, 1.6], [3.75, 7.9, 1.31], [7.5, 8.86, 4.82]], "Fe": [[0.14, 3.98, 4.07], [8.33, 4.56, 9.26], [2.27, 8.28, 2.63], [9.83, 6.05, 5.37], [8.24, 0.36, 4.09], [5.38, 2.38, 0.92], [8.88, 5.86, 1.26], [0.46, 5.28, 7.72], [5.83, 0.24, 5.14], [5.87, 3.57, 8.8], [3.76, 3.73, 7.54], [7.41, 6.9, 9.7], [1.16, 5.91, 2.66], [7.87, 0.92, 6.78], [9.95, 7.08, 9.24], [8.77, 7.6, 3.63], [1.45, 3.79, 6.0], [9.34, 8.83, 5.76], [2.89, 1.62, 0.78], [5.56, 3.8, 3.15], [5.71, 7.69, 1.04], [5.58, 5.24, 6.67], [4.11, 1.61, 8.66], [2.87, 4.33, 3.72], [8.33, 8.78, 8.12], [6.13, 4.91, 0.68], [8.11, 9.11, 0.51], [6.21, 1.33, 2.9], [0.92, 4.95, 0.36], [4.16, 9.81, 1.61], [1.97, 8.78, 0.0], [0.06, 7.99, 1.53], [5.55, 9.76, 7.43], [2.99, 5.62, 6.22], [6.52, 7.23, 5.09], [1.58, 3.1, 2.01], [6.77, 6.15, 2.75], [9.68, 2.72, 7.65], [7.61, 3.99, 6.94], [2.63, 6.54, 0.35], [3.62, 4.11, 9.98], [7.64, 5.07, 4.79], [7.77, 3.63, 2.16], [3.87, 1.88, 3.13], [6.12, 7.49, 7.66], [2.09, 1.62, 6.8], [4.9, 5.6, 4.48], [3.05, 9.55, 7.47], [9.81, 1.69, 5.4], [6.78, 9.02, 2.81], [9.0, 0.88, 9.09], [0.63, 9.71, 3.74], [1.82, 3.2, 8.76], [1.78, 1.93, 4.3], [0.72, 9.05, 7.75], [6.54, 0.97, 9.2], [4.14, 7.7, 5.85], [4.58, 7.97, 3.46], [3.89, 2.96, 5.36], [9.66, 1.93, 2.86], [2.28, 7.21, 7.97], [8.18, 6.39, 7.19], [4.36, 8.7, 9.46], [1.6, 7.87, 5.35], [9.63, 2.77, 0.4], [4.48, 6.05, 8.73], [7.88, 1.21, 1.36], [0.53, 0.42, 1.25], [3.15, 10.01, 4.87], [5.87, 2.24, 6.77], [1.35, 0.89, 9.04], [4.13, 5.97, 2.18], [7.69, 2.66, 4.6]]}}, "density": {"method": "The volume that VASP's r²SCAN gave after the learned potential's quench.", "known_error": "Against 31 measured amorphous metals it was 3% high on average, and its root-mean-square error in a change was 9%.", "g_per_cm3": 7.2}}